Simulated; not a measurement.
{"formula": "Ca3Zn2Ge3", "space_group": "Cmcm", "property": "optical response and colour of a metal", "method": {"name": "r²SCAN", "program": "dft", "known_error": "In our tests on 21 metals, its reflectance near 633 nm missed the measured one by 4 percentage points in the median, but by 19 to 28 in copper, TiN and AuAl₂, and in an earlier test by 38 in VN."}, "notes": ["The spectrum is that of independent particles, without local fields or spin–orbit coupling. The free electrons' damping isn't calculated, but taken as 0.1 eV. The transitions between bands are smeared by 0.1 eV, and their lifetimes, which would smooth peaks and dips, are left out.", "A reflectance is a flat surface's at normal incidence, and the colour is that of its mirror reflection in daylight. They and ε are means over polarisations. The film is free-standing and has that mean ε, and the sunlight is AM1.5G. The sphere is far smaller than the wavelength, and a value for a range is a mean over photon energy."], "caution": "Some of these results are doubtful; see the notes after them.", "values": {"unscreened_plasma_energy_of_free_electrons_eV": null, "polarisation_of_plasmon_and_onset": "none, as they are those of the mean ε", "lowest_plasmon_eV": null, "interband_onset_eV": null, "reflectance_percent": {"450 nm": 57, "550 nm": 52, "633 nm": 53, "650 nm": 52}, "permittivity_at_633_nm": {"ε1": 16, "ε2": 27}, "interband_ε2": {"0.5 eV": 6.2, "0.75 eV": 10, "1 eV": 18, "1.25 eV": 15, "1.5 eV": 17, "2 eV": 27, "3 eV": 20, "5 eV": 6.3}, "colour_CIELAB": {"L*": 78, "a*": 3, "b*": -3, "C*": 4}, "sunlight_absorbed_by_an_opaque_piece_percent": 49, "daylight_through_a_10_nm_film_percent": 17, "width_of_hyperbolic_range_eV": 0.0, "absorption_of_a_small_sphere_in_water_um2_per_um3": {"400 to 700 nm": 9.4, "700 to 1350 nm": 3.1}, "mean_interband_ε2_from_800_to_2500_nm": 14}, "structure": {"cell": {"a": 4.467, "b": 10.588, "c": 14.52}, "sites": [["Ca", "4c", 0, 0.1289, 0.25], ["Ca", "8f", 0, 0.4081, 0.1102], ["Zn", "8f", 0, 0.2906, 0.5945], ["Ge", "4c", 0, 0.8277, 0.25], ["Ge", "8f", 0, 0.1111, 0.0362]], "relaxed_in": "r²SCAN", "starting_structure": "a calculated one from the Alexandria database"}, "ground_state": {"method": "r²SCAN", "program": "dft", "energy_above_hull_meV_per_atom": 49, "magnetic_order": "none"}, "notes_on_the_results": {"notes": ["In this method it is a semimetal, whose few free carriers depend on how the Fermi level is smeared. Their plasma energy comes out about 1.2 eV (1.6 along a, 1.1 along b and 0.9 along c), which is too rough to count as a value, and the plasmon gets none either.", "Up to 8 eV, the mean ε₂ of the transitions between bands has a local peak of 27 at 2.0 eV. It is already over 1 at 0.3 eV, the lowest energy that is looked at, so no onset is given.", "At 633 nm, by axis, ε is 15 + 17i along a, 19 + 33i along b and 15 + 30i along c. Depending on the polarisation, it reflects 47% along a, 57% along b and 56% along c, a contrast of 10 points.", "The absorption of a small sphere of it in water has no strong, clear peak between 0.5 and 5 eV, but rises to 85 μm² per μm³ by 5 eV. The sphere's plasmon needs ε₁ near −3.5 and a small ε₂.", "From 2.70 eV to 3.11 eV, ε₁ is negative for one polarisation and positive for another, and that is the widest of several such stretches. But to count as hyperbolic it has to be larger in size than ε₂ in both, and no such range is 0.05 eV wide. Within that stretch it comes nearest at 2.85 eV, where ε is 6.6 + 23i along a, −7.6 + 27i along b and −4.1 + 21i along c."]}, "run_times": {"this_property": ["r²SCAN single point with independent-particle optics (16 atoms, 160 k-points, 40-point k-mesh for the optics, 225 bands, k·p interpolation between the k-points): 4.2 min on 4 vCPUs (AMD EPYC)."]}}